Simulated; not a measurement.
{"formula": "MgPtAu2O4", "space_group": "P2/m", "property": "surface energy and band edges", "of": {"face": "(0 0 1)", "terminations": ["2 O, with MgPt at 1.00 Å beneath it as cut", "2 Au, with 2 O at 2.06 Å beneath it as cut"]}, "method": {"name": "r²SCAN on a slab, with HSE06 for the band edges that are marked so", "program": "dft", "known_error": "In our tests on ten faces, ionisation energies were on average 0.4 eV off in HSE06 and 0.8 in r²SCAN, and up to 1.1 and 1.7 too low (MgO), and seven faces' affinities 0.3 and 0.4 eV off on average, and up to 0.9 and 1.2; the surface energy is untested."}, "notes": ["The band edges given are the crystal's own.", "The surface stress is rough: in our test on one face of a metal, it went from 0.8 to 1.9 N/m with the mesh and the thickness.", "The cut breaks 12.0 Au–O (2.05 to 2.06 Å) bonds per nm², for the two new faces together.", "The slab's two sides differ, so its energy and stress are their means, and any pair of numbers is in the order of the terminations.", "The slab is bare and stoichiometric. A learned potential (PET-OMat) chose its cut and starting positions, from which r²SCAN relaxed it, with its middle held. A reconstruction may have been missed.", "The values leave out spin–orbit coupling."], "caution": "Some of these results are doubtful; see the notes after them.", "values": {"mean_surface_energy_J_per_m2": 1.49, "ionisation_energy_eV": [7.43, 5.13], "electron_affinity_eV": [7.33, 5.03], "ionisation_energy_hse06_eV": [8.13, 5.16], "electron_affinity_hse06_eV": [7.37, 4.41], "work_function_eV": [7.75, 5.45], "mean_tensile_surface_stress_averaged_over_directions_N_per_m": 1.5, "outer_atoms_move_out_from_slab_middle_A": [{"O": -0.1}, {"Au": {"least": -0.15, "greatest": 1.18}}]}, "structure": {"cell": {"a": 5.358, "b": 3.121, "c": 6.373, "beta": 106.46}, "sites": [["Mg", "1a", 0, 0, 0], ["Pt", "1e", 0.5, 0.5, 0], ["Au", "1f", 0, 0.5, 0.5], ["Au", "1g", 0.5, 0, 0.5], ["O", "2m", 0.3981, 0, 0.1625], ["O", "2n", 0.115, 0.5, 0.8354]], "relaxed_in": "r²SCAN", "starting_structure": "a calculated one, made by putting other elements into a structure from the Materials Project or the Crystallography Open Database and relaxing it with the learned potential PET-OMat", "slab": {"atoms": 64, "thickness_A": 24.4, "surface_cell": {"a": 3.12, "b": 10.72, "gamma": 90.0}}}, "ground_state": {"method": "r²SCAN", "program": "dft", "energy_above_hull_meV_per_atom": 0, "magnetic_order": "none"}, "notes_on_the_results": {"notes": ["Relaxing doubles the face's cell.", "It moves Au atoms by up to 1.2 Å, so the values are of a face that has rearranged, and may no longer end as it was cut.", "The slab has no gap, because its faces have states of their own or charge passes between them. Moments or a larger reconstruction could open a gap and lower the energy.", "In the slab's middle the Fermi level lies 0.3 eV under the crystal's gap. In a thick crystal, charge would pass between the face and the inside and bend the bands, so the ionisation energy and the affinity may be too low by about as much.", "HSE06 was run on a mesh that is coarse for a slab with no gap, so its band edges are less sure.", "The remaining notes are on the crystal's structure and ground state.", "In r²SCAN, a gap as narrow as this crystal's is often half the real one, or less."]}, "run_times": {"this_property": ["The learned potential PET-OMat, first guess at the structure, which DFT may not use (8 atoms): 7 s on 4 vCPUs (AMD EPYC).", "The learned potential PET-OMat, screening and relaxations of candidate slabs, 4 runs (at most 128 atoms): from 87 s (1 face) to 12 min (14 faces) on 16 vCPUs (AMD EPYC), summing to 18 min.", "r²SCAN relaxation in a fixed cell, 6 runs (cell with vacuum): from 28 s (32 atoms, 16 k-points, 6 steps) to 2.1 min (64 atoms, 48 k-points, 5 steps) on 16 vCPUs (AMD EPYC), summing to 6.5 min.", "r²SCAN single point, 16 runs: from 16 s (8 atoms, 1,872 k-points) to 3.1 min (64 atoms, 108 k-points, cell with vacuum) on 16 vCPUs (AMD EPYC), summing to 16 min.", "r²SCAN single point, 3 runs: from 14 s (8 atoms, 315 k-points) to 20 s (16 atoms, 162 k-points) on 4 vCPUs (AMD EPYC), summing to 48 s.", "HSE06 single point with band energies (8 atoms, 144 k-points, bands at 7 k-points): 21 s on 16 vCPUs (AMD EPYC).", "HSE06 single point (8 atoms, 144 k-points): 40 s on 16 vCPUs (AMD EPYC).", "r²SCAN single point with band energies, 2 runs (8 atoms, bands at 1 k-point): 10 s (144 k-points) and 10 s (180 k-points) on 4 vCPUs (AMD EPYC).", "HSE06 single point, 2 runs (cell with vacuum): 1.7 min (32 atoms, 12 k-points) and 3.3 min (48 atoms, 14 k-points) on 16 vCPUs (AMD EPYC).", "Together these used 13 vCPU-hours.", "These runs were for 4 cuts of its faces together."]}}